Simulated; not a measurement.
{"formula": "Zr3AgZn2", "space_group": "P4/mmm", "property": "electric field gradients and quadrupole couplings", "method": {"name": "r²SCAN", "program": "dft", "known_error": "In our tests on 74 crystals, 83 quadrupole couplings of various elements lay typically 10% from the measured ones, and within 25% four times in five, though small ones can be far off."}, "notes": ["The gradients are for atoms at rest. Vzz is the tensor's principal value of largest size. A coupling is the size of eQVzz/h, for the isotope's tabulated quadrupole moment Q (Stone, IAEA, INDC(NDS)-0833, 2021). A site's number counts its element's sites in the structure's order."], "caution": "Some of these results are doubtful; see the notes after them.", "structure": {"cell": {"a": 3.283, "c": 10.534}, "sites": [["Zr", "1a", 0, 0, 0], ["Zr", "2g", 0, 0, 0.3212], ["Ag", "1d", 0.5, 0.5, 0.5], ["Zn", "2h", 0.5, 0.5, 0.1623]], "relaxed_in": "r²SCAN", "starting_structure": "a calculated one from the Alexandria database"}, "values": {"sites": {"Zr1": {"Vzz_1e21_V_per_m2": -1.7, "asymmetry": 0.0, "isotope": "91Zr", "quadrupole_coupling_size_MHz": 7.22, "highest_NQR_line_MHz": 2.16}, "Zr2": {"Vzz_1e21_V_per_m2": -0.58, "asymmetry": 0.0, "isotope": "91Zr", "quadrupole_coupling_size_MHz": 2.45, "highest_NQR_line_MHz": 0.735}, "Ag": {"Vzz_1e21_V_per_m2": -3.34, "asymmetry": 0.0}, "Zn": {"Vzz_1e21_V_per_m2": -0.73, "asymmetry": 0.0, "Vzz_axis": "along c", "isotope": "67Zn", "quadrupole_coupling_size_MHz": 2.16, "highest_NQR_line_MHz": 0.648}}}, "ground_state": {"method": "r²SCAN", "program": "dft", "energy_above_hull_meV_per_atom": 56, "magnetic_order": "none"}, "notes_on_the_results": {"notes": ["At Zr1, Zr2 and Ag, a coarser mesh of k-points may change the gradient by up to a quarter, or by 0.04 × 10²¹ V/m² where it is small."]}, "run_times": {"this_property": ["r²SCAN single point with electric field gradients (6 atoms, 3,380 k-points): 10 s on 16 vCPUs (AMD EPYC).", "r²SCAN single point with electric field gradients (6 atoms, 1,568 k-points): 18 s on 4 vCPUs (AMD EPYC).", "Together these used 3.9 vCPU-minutes."]}}